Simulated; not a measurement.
{"series": "Ions by the loss of I from AlMeₙI, in the gas", "what_changes": "the number of Me ligands, n", "about": "These values are gathered from the members' own records, and the series may have further members that aren't given here. A pair of members is compared in the methods that have both. The methods disagree on it if two put it in opposite orders, each by more than any stated margin, and it's otherwise too close to tell if one is within that margin. Signs are counted likewise. A percentage is null where the mean size is within the margin. Agreement between methods doesn't show that they're right.", "quantities": [{"quantity": "the threshold at 0 K of dissociative attachment, with the electron on what is lost, in eV", "methods_and_checks": ["A threshold is the least energy that an electron has to bring for the parts at rest, with no barrier or resonance calculated, and a negative one means that the step gives out energy. Single points in PySCF, in a triple-zeta basis with diffuse functions (quadruple zeta for CCSD(T)), on ωB97X-D3(BJ) structures, with a shared spin–orbit shift and, unless the value is vertical, zero-point energy. A member may never have been made. Each ion has the lowest form that any start reached. Other isomers weren't searched for, and may lie lower. Thresholds of attachment aren't checked against measurements."], "members": [{"member": "e⁻ + AlI → Al + I⁻", "ωB97M-V": 0.77, "PBE0-D3(BJ)": 0.7, "r²SCAN-D4": 0.65, "B2GP-PLYP-D3(BJ)": 0.79, "CCSD(T)": 0.68}, {"member": "e⁻ + AlMeI → AlMe + I⁻", "ωB97M-V": -0.95, "PBE0-D3(BJ)": -0.61, "r²SCAN-D4": -0.5, "B2GP-PLYP-D3(BJ)": -0.69, "CCSD(T)": -0.88}, {"member": "e⁻ + AlMe2I → AlMe2 + I⁻", "ωB97M-V": 0.85, "PBE0-D3(BJ)": 0.74, "r²SCAN-D4": 0.7, "B2GP-PLYP-D3(BJ)": 0.85, "CCSD(T)": 0.8}], "agreement": {"margin": 0.05, "all methods": {"on_each_member's_sign": {"agree": 3, "disagree": 0}, "on_each_pair's_order": {"agree": 2, "disagree": 0, "too_close_to_tell": 1}}, "PBE0-D3(BJ) against ωB97M-V": {"on_each_member's_sign": {"agree": 3, "disagree": 0}, "on_each_pair's_order": {"agree": 2, "disagree": 0, "too_close_to_tell": 1}, "mean_difference": 0.0533, "mean_absolute_difference_as_percent_of_the_mean_size": 20.2, "mean_absolute_difference_in_changes_between_members_as_percent_of_their_mean_size": 25.0}, "r²SCAN-D4 against ωB97M-V": {"on_each_member's_sign": {"agree": 3, "disagree": 0}, "on_each_pair's_order": {"agree": 2, "disagree": 0, "too_close_to_tell": 1}, "mean_difference": 0.06, "mean_absolute_difference_as_percent_of_the_mean_size": 28.0, "mean_absolute_difference_in_changes_between_members_as_percent_of_their_mean_size": 33.3}, "B2GP-PLYP-D3(BJ) against ωB97M-V": {"on_each_member's_sign": {"agree": 3, "disagree": 0}, "on_each_pair's_order": {"agree": 3, "disagree": 0}, "mean_difference": 0.0933, "mean_absolute_difference_as_percent_of_the_mean_size": 10.9, "mean_absolute_difference_in_changes_between_members_as_percent_of_their_mean_size": 14.4}, "CCSD(T) against ωB97M-V": {"on_each_member's_sign": {"agree": 3, "disagree": 0}, "on_each_pair's_order": {"agree": 3, "disagree": 0}, "mean_difference": -0.0233, "mean_absolute_difference_as_percent_of_the_mean_size": 8.2, "mean_absolute_difference_in_changes_between_members_as_percent_of_their_mean_size": 8.9}}}, {"quantity": "the threshold at 0 K of dissociative ionisation, in eV", "methods_and_checks": ["A threshold is the least energy that an electron has to bring for the parts at rest, with no barrier or resonance calculated, and a negative one means that the step gives out energy. Single points in PySCF, in a triple-zeta basis with diffuse functions (quadruple zeta for CCSD(T)), on ωB97X-D3(BJ) structures, with a shared spin–orbit shift and, unless the value is vertical, zero-point energy. A member may never have been made. Each ion has the lowest form that any start reached. Other isomers weren't searched for, and may lie lower. The check that follows covers only the members that are marked as within it. On 16 measured thresholds of dissociative ionisation (of halomethanes, three hydrides and three carbonyls), ωB97M-V is off by a mean of 0.25 eV (2.1%), which passes the limit of 3% that was set beforehand, as do its trends."], "members": [{"member": "e⁻ + AlI → Al⁺ + I + 2 e⁻", "ωB97M-V": 9.35, "PBE0-D3(BJ)": 9.75, "r²SCAN-D4": 9.82, "B2GP-PLYP-D3(BJ)": 9.58, "CCSD(T)": 9.59}, {"member": "e⁻ + AlMeI → AlMe⁺ + I + 2 e⁻", "ωB97M-V": 9.71, "PBE0-D3(BJ)": 10.0, "r²SCAN-D4": 10.06, "B2GP-PLYP-D3(BJ)": 9.89, "CCSD(T)": 9.91}, {"member": "e⁻ + AlMe2I → AlMe2⁺ + I + 2 e⁻", "ωB97M-V": 9.77, "PBE0-D3(BJ)": 9.91, "r²SCAN-D4": 9.96, "B2GP-PLYP-D3(BJ)": 9.87, "CCSD(T)": 9.9}], "agreement": {"margin": 0.05, "all methods": {"on_each_member's_sign": {"agree": 3, "disagree": 0}, "on_each_pair's_order": {"agree": 2, "disagree": 1}}, "PBE0-D3(BJ) against ωB97M-V": {"on_each_member's_sign": {"agree": 3, "disagree": 0}, "on_each_pair's_order": {"agree": 2, "disagree": 1}, "mean_difference": 0.277, "mean_absolute_difference_as_percent_of_the_mean_size": 2.9, "mean_absolute_difference_in_changes_between_members_as_percent_of_their_mean_size": 61.9}, "r²SCAN-D4 against ωB97M-V": {"on_each_member's_sign": {"agree": 3, "disagree": 0}, "on_each_pair's_order": {"agree": 2, "disagree": 1}, "mean_difference": 0.337, "mean_absolute_difference_as_percent_of_the_mean_size": 3.5, "mean_absolute_difference_in_changes_between_members_as_percent_of_their_mean_size": 66.7}, "B2GP-PLYP-D3(BJ) against ωB97M-V": {"on_each_member's_sign": {"agree": 3, "disagree": 0}, "on_each_pair's_order": {"agree": 2, "disagree": 0, "too_close_to_tell": 1}, "mean_difference": 0.17, "mean_absolute_difference_as_percent_of_the_mean_size": 1.8, "mean_absolute_difference_in_changes_between_members_as_percent_of_their_mean_size": 31.0}, "CCSD(T) against ωB97M-V": {"on_each_member's_sign": {"agree": 3, "disagree": 0}, "on_each_pair's_order": {"agree": 2, "disagree": 0, "too_close_to_tell": 1}, "mean_difference": 0.19, "mean_absolute_difference_as_percent_of_the_mean_size": 2.0, "mean_absolute_difference_in_changes_between_members_as_percent_of_their_mean_size": 26.2}}}, {"quantity": "the threshold at 0 K of dissociative attachment, with the electron on what remains, in eV", "methods_and_checks": ["A threshold is the least energy that an electron has to bring for the parts at rest, with no barrier or resonance calculated, and a negative one means that the step gives out energy. Single points in PySCF, in a triple-zeta basis with diffuse functions (quadruple zeta for CCSD(T)), on ωB97X-D3(BJ) structures, with a shared spin–orbit shift and, unless the value is vertical, zero-point energy. A member may never have been made. Each ion has the lowest form that any start reached. Other isomers weren't searched for, and may lie lower. Thresholds of attachment aren't checked against measurements."], "members": [{"member": "e⁻ + AlI → Al⁻ + I", "ωB97M-V": 3.37, "PBE0-D3(BJ)": 3.16, "r²SCAN-D4": 3.07, "B2GP-PLYP-D3(BJ)": 3.4, "CCSD(T)": 3.19}, {"member": "e⁻ + AlMe2I → AlMe2⁻ + I", "ωB97M-V": 2.85, "PBE0-D3(BJ)": 2.94, "r²SCAN-D4": 2.98, "B2GP-PLYP-D3(BJ)": 2.96, "CCSD(T)": 2.75}], "agreement": {"margin": 0.05, "all methods": {"on_each_member's_sign": {"agree": 2, "disagree": 0}, "on_each_pair's_order": {"agree": 1, "disagree": 0}}, "PBE0-D3(BJ) against ωB97M-V": {"on_each_member's_sign": {"agree": 2, "disagree": 0}, "on_each_pair's_order": {"agree": 1, "disagree": 0}, "mean_difference": -0.06, "mean_absolute_difference_as_percent_of_the_mean_size": 4.8, "mean_absolute_difference_in_changes_between_members_as_percent_of_their_mean_size": 57.7}, "r²SCAN-D4 against ωB97M-V": {"on_each_member's_sign": {"agree": 2, "disagree": 0}, "on_each_pair's_order": {"agree": 1, "disagree": 0}, "mean_difference": -0.085, "mean_absolute_difference_as_percent_of_the_mean_size": 6.9, "mean_absolute_difference_in_changes_between_members_as_percent_of_their_mean_size": 82.7}, "B2GP-PLYP-D3(BJ) against ωB97M-V": {"on_each_member's_sign": {"agree": 2, "disagree": 0}, "on_each_pair's_order": {"agree": 1, "disagree": 0}, "mean_difference": 0.07, "mean_absolute_difference_as_percent_of_the_mean_size": 2.3, "mean_absolute_difference_in_changes_between_members_as_percent_of_their_mean_size": 15.4}, "CCSD(T) against ωB97M-V": {"on_each_member's_sign": {"agree": 2, "disagree": 0}, "on_each_pair's_order": {"agree": 1, "disagree": 0}, "mean_difference": -0.14, "mean_absolute_difference_as_percent_of_the_mean_size": 4.5, "mean_absolute_difference_in_changes_between_members_as_percent_of_their_mean_size": 15.4}}}]}